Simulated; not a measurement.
{"formula": "ZnN6O14", "space_group": "Fdd2", "property": "band gap", "method": {"name": "HSE06, without phonons or spin–orbit coupling, but for the values that name the coupling", "program": "dft", "known_error": ""}, "notes": ["HSE06's band edges were sought on its k-mesh, at points where the ground state's bands lie at or near their edges, and where its own levels pointed to a narrower gap. So a place that symmetry doesn't fix is usually taken from those bands, and is only rough.", "Coordinates of k are in the reciprocal axes of the conventional cell."], "values": {"band_gap_eV": 3.1, "gap_type": "direct", "valence_top_at": "near k = (0, 0, 0.6)", "conduction_bottom_at": "near k = (0, 0, 0.6)", "least_direct_gap_eV": 3.1, "band_gap_with_spin_orbit_eV": 3.1}, "structure": {"cell": {"a": 14.926, "b": 23.758, "c": 5.74}, "sites": [["Zn", "8a", 0, 0, -0.0018], ["N", "16b", 0.0087, 0.1747, 0.6437], ["N", "16b", 0.0991, 0.4347, 0.1624], ["N", "16b", 0.1036, 0.0594, 0.2478], ["O", "16b", 0.0203, 0.0645, 0.2765], ["O", "16b", 0.0254, 0.1797, 0.4605], ["O", "16b", 0.03, 0.4345, 0.2894], ["O", "16b", 0.0912, 0.3376, 0.5996], ["O", "16b", 0.1113, 0.2291, 0.8647], ["O", "16b", 0.1243, 0.1384, 0.8348], ["O", "16b", 0.1225, 0.2717, 0.3465]], "relaxed_in": "r²SCAN+rVV10", "starting_structure": "a calculated one from the Open Quantum Materials Database"}, "ground_state": {"method": "r²SCAN+rVV10", "program": "dft", "energy_above_hull_meV_per_atom": 50, "band_gap_eV": 1.72, "magnetic_order": "none"}, "notes_on_the_results": {"notes": ["The valence bands are as high at the zone-boundary point k = (1, 1, 0), to within 0.01 eV.", "Spin–orbit coupling doesn't change the gap in r²SCAN on this structure, and so is taken not to change HSE06's."]}, "run_times": {"this_property": ["HSE06 single point with band energies (42 atoms, 24 k-points, bands at 4 k-points): 49 s on 32 vCPUs (AMD EPYC).", "r²SCAN single point (42 atoms, 20 k-points): 27 s on 4 vCPUs (Intel Xeon).", "r²SCAN single point (42 atoms, 80 k-points): 22 s on 16 vCPUs (Intel Xeon).", "r²SCAN single point with band energies, 2 runs (42 atoms, 20 k-points): 23 s (bands at 38 k-points) and 24 s (bands at 46 k-points) on 16 vCPUs (Intel Xeon).", "r²SCAN+SOC single point with band energies (42 atoms, 20 k-points, with a search for the band edges over many further k-points): 3.9 min on 16 vCPUs (Intel Xeon).", "Together these used 1.8 vCPU-hours.", "Of these, the runs added for a study of the band edges with spin–orbit coupling (methods run: r²SCAN, r²SCAN+SOC) used 82 vCPU-minutes.", "A calculation may also rest on runs that weren't added for it."]}}